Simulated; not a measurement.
{"formula": "CHN5O3", "space_group": "Cc", "property": "effective masses", "method": {"name": "r²SCAN+rVV10 without spin–orbit coupling or phonons, as the bare bands' conductivity masses, averaged over each edge's carriers at 300 K", "program": "The DFT code and BoltzTraP2 26.3.1"}, "notes": ["A carrier's mass is the harmonic mean over directions.", "The distance to the next band is the least at one k-point, among the states within 0.1 eV of the edge.", "Coordinates of k are in the reciprocal axes of the conventional cell.", "The remaining notes are on the crystal's structure and ground state.", "In a crystal of molecules, the gap in r²SCAN+rVV10 was typically 35 to 45% narrower than by G₀W₀ in our tests."], "structure": {"cell": {"a": 7.875, "b": 8.96, "c": 6.082, "beta": 99.42}, "sites": [["C", "4a", 0, 0.1403, 0], ["H", "4a", 0.0238, 0.3809, 0.2814], ["N", "4a", 0.1802, 0.13, 0.9855], ["N", "4a", 0.2451, 0.399, 0.4515], ["N", "4a", 0.2659, 0.2809, 0.5833], ["N", "4a", 0.3856, 0.4538, 0.3943], ["N", "4a", 0.4322, 0.2542, 0.6141], ["O", "4a", 0.0925, 0.4593, 0.3812], ["O", "4a", 0.2244, 0.027, 0.8769], ["O", "4a", 0.274, 0.2263, 0.0809]], "relaxed_in": "r²SCAN+rVV10", "starting_structure": "a measured one from the Crystallography Open Database"}, "values": {"electron_mass_mₑ": 14, "electron_masses_by_direction_mₑ": {"at 17° from a": 11, "along b": 12, "at 17° from the normal to the ab plane": 27}, "electron_density_of_states_mass_mₑ": 17, "effective_density_of_conduction_states_at_300_K_per_cm3": 1.7e+21, "conduction_bottom_at": "near k = (0.81, 0, −0.21)", "distance_to_the_next_conduction_band_eV": 0.0, "hole_mass_mₑ": 6.5, "hole_masses_by_direction_mₑ": {"at 4° from [101]": 3.5, "along b": 10, "at 11° from [10−1]": 12}, "hole_density_of_states_mass_mₑ": 12, "effective_density_of_valence_states_at_300_K_per_cm3": 9.8e+20, "valence_top_at": "near k = (0.46, 0, 0.24)", "distance_to_the_next_valence_band_eV": 0.0}, "ground_state": {"method": "r²SCAN+rVV10", "program": "dft", "energy_above_hull_meV_per_atom": 694, "magnetic_order": "none"}, "notes_on_the_results": {"notes": ["The remaining notes are on the crystal's structure and ground state.", "Its volume ends 6% smaller than in the measured structure from which it began. The calculation leaves out thermal and zero-point expansion."], "on_the_method": {"known_error": "We have no test on crystals of molecules or on bands as narrow as its electrons' and holes', whose masses depend strongly on the functional, and whose real carriers often hop as small polarons."}}, "run_times": {"this_property": ["r²SCAN+rVV10 single point with band energies, 5 runs (20 atoms, 45 k-points): from 7 s (bands at 28 k-points) to 26 s (bands at 320 k-points) on 16 vCPUs (AMD EPYC), summing to 94 s.", "r²SCAN+rVV10 single point with band energies (20 atoms, 45 k-points, bands at 2 k-points): 11 s on 4 vCPUs (AMD EPYC).", "BoltzTraP2, band interpolation and Boltzmann transport (20 atoms, 6 bands, 363 irreducible k-points): 6 s on 4 vCPUs (Intel Xeon).", "Together these used 26 vCPU-minutes."]}}